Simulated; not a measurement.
{"formula": "CsCaF3", "space_group": "Pm-3m", "property": "point defect", "of": {"defect": "interstitial Cs"}, "method": {"name": "HSE06 supercell at one k-point, with the atoms held where r²SCAN left them after a search in PBEsol, and corrected for its size", "program": "VASP 6.6.1, with our DFT code for the band gap and the permittivities, and pydefect 0.10.1 for the correction"}, "notes": ["Only its likeliest places were calculated, so a lower one may have been missed. Only the nearest neighbours are listed, so longer bonds may be left out.", "The remaining notes are on the crystal's structure and ground state.", "The gap of a halide in r²SCAN is typically 25 to 35% too narrow, by our tests."], "caution": "Some of these results are doubtful; see the notes after them.", "structure": {"cell": {"a": 4.517}, "sites": [["Cs", "1a", 0, 0, 0], ["Ca", "1b", 0.5, 0.5, 0.5], ["F", "3c", 0, 0.5, 0.5]], "relaxed_in": "r²SCAN", "starting_structure": "a calculated one from the Materials Project"}, "values": {"host_band_gap_eV": 9.24, "stable_charges": [1, 0], "further_charges_may_be_stable": true, "transition_levels": [{"charges": "+1/0", "above_valence_band_eV": null, "below_conduction_band_eV": null}]}, "ground_state": {"method": "r²SCAN", "program": "our DFT code", "energy_above_hull_meV_per_atom": 0, "magnetic_order": "none"}, "notes_on_the_results": {"notes": ["Charges from +1 to −3 were calculated, in a supercell of 50 atoms whose images lie 10.1 Å apart. There, at one mean-value k-point, away from Γ, VASP relaxed 13 defect structures with PBEsol, and then, with r²SCAN, the best at each charge that the defect held. A relaxation stops, often at its first step in the second functional, once it is predicted to gain under 4 meV more in the first or 8 meV in the second, and that gain is counted. One that runs out of steps may have up to 50 meV left. The size correction (after Kumagai and Oba) uses a static permittivity of 8.1.", "VASP then ran HSE06 on two of the defect's structures and on the perfect cell, with the atoms held. Those are the states that were stable in r²SCAN or might become so, and the hybrid hasn't tested any other charge. The valence-band top is the perfect cell's highest level, moved by r²SCAN's step from its k-point to the true top, and the gap of 9.2 eV is HSE06's by our DFT code.", "As the Fermi level rises through the gap, the defect's charge goes from +1 to 0. (+1/0) isn't settled: at a charge of 0, the study in r²SCAN, with self-interaction taken out, traps its electron, and the hybrid binds it less than that study does, and by under 0.6 eV if at all, on a structure from that study. It isn't known whether the defect can turn negative.", "Counting from the valence-band top, the study from r²SCAN's energies, in the same gap, has (+1/0) at 8.08 eV. That study's energy at a charge of 0 isn't plain r²SCAN's, whose self-interaction tends to spread a carrier. The trapped electron's energy is taken from its orbital, as calculated in the same structure without that carrier. Not all of that study's levels are settled.", "At a charge of +1, it has 5 F at 2.66 to 3.21 Å and 1 Cs at 3.04 Å, and one Cs atom has moved 1.5 Å away from it.", "With self-interaction taken out, the study in r²SCAN traps an electron 1.16 eV from the conduction-band bottom, at a charge of 0. Methods can differ by half an eV or more on such a carrier, even on one structure.", "At a charge of −1 at least one starting structure didn't settle, or rearranged the whole cell, and is left out.", "These further numbers aren't settled. A state at a charge of 0 isn't counted, since a carrier is bound less than in r²SCAN with its self-interaction taken out. If it is counted, then by HSE06's own states, at +1 and 0, (+1/0) lies 0.23 eV below the conduction-band bottom.", "No starting structure put a second electron into the first one's distortion, so a state with two may lie lower than any here, which would deepen its level or add one.", "HSE06 often makes so wide a gap too narrow, by a few tenths of an eV or, in the widest, by over 2 eV, so levels may lie further from one edge or both than is given, and one just inside the true gap may be missed."], "on_the_method": {"known_error": "This sort of defect wasn't checked systematically, but donors' levels deeper than 0.1 eV were 0.3 eV from measured ones on average, and anion vacancies' 0.5 eV."}}, "run_times": {"this_property": ["Our DFT code, r²SCAN single point (5 atoms, 5×5×5 k-mesh): 4 s on 4 vCPUs (Intel Xeon).", "Our DFT code, HSE06 single point with band energies (5 atoms, 54 k-points, bands at 1 k-point): 6 s on 16 vCPUs (AMD EPYC).", "Our DFT code, r²SCAN single point with band energies (5 atoms, 256 k-points, bands at 4 k-points): 5 s on 4 vCPUs (Intel Xeon).", "Our DFT code, r²SCAN DFPT Γ-point phonons, permittivity and Born charges with their ground state (5 atoms, 5×5×5 k-mesh, further k-points of its own for the field's response): 15 s on 4 vCPUs (AMD EPYC).", "pydefect, finite-size charge corrections, 22 runs: 1 to 3 s each on 4 vCPUs, summing to 39 s.", "Its runs, timed or not, include those on the perfect crystal, and the semilocal search for the defect's structures."]}}